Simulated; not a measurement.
{"formula": "Cd3ZnSe4", "space_group": "P-43m", "property": "core-level binding energy in X-ray photoemission", "of": {"line": "Se 3d5/2"}, "method": {"name": "HSE06 without the valence electrons' spin–orbit coupling, with a core electron taken out of one atom in a supercell of 32 atoms, and the valence electrons relaxed (ΔSCF)", "program": "dft", "known_error": "In our tests without moments, this calculation in HSE06 put 15 measured lines of elements past Ti too low by 0.4 to 2.8 eV, so only differences between one element's crystals should be set against measurements."}, "notes": ["The hole leaves the supercell charged. The DFT code adds 0.34 eV for its periodic images, with the electrons' permittivity of 6.5 that it gives in r²SCAN.", "Counted from the valence band's top, an energy tells as much of that top as of the atom's charge, and a spectrum that is counted from the Fermi level would lie higher.", "The energies are the calculation's own, with no measured line to set their scale. In the supercell, the DFT code's search for a lower state of the electrons was off. Satellites, vibrations and surfaces are left out.", "The remaining notes are on the crystal's structure and ground state.", "The gap in r²SCAN+rVV10 is typically 20 to 30% too narrow, by our tests."], "values": {"binding_energy_from_the_valence_band_top_eV": 52.32, "counted_from": "the valence band's top"}, "structure": {"cell": {"a": 5.984}, "sites": [["Cd", "3c", 0, 0.5, 0.5], ["Zn", "1a", 0, 0, 0], ["Se", "4e", 0.2376, 0.2376, 0.2376]], "relaxed_in": "r²SCAN+rVV10", "starting_structure": "a calculated one from the Materials Project"}, "ground_state": {"method": "r²SCAN+rVV10", "program": "dft", "energy_above_hull_meV_per_atom": 9, "magnetic_order": "none"}, "notes_on_the_results": {"notes": ["The same calculation in plain r²SCAN gives 53.62 eV. Part of that difference is the core's own, and alike in all of the element's crystals."]}, "run_times": {"this_property": ["HSE06 single point (8 atoms, 32 k-points): 14 s on 16 vCPUs (AMD EPYC).", "r²SCAN DFPT permittivity and Born charges with their ground state (8 atoms, 256 k-points, further k-points of its own for the field's response): 32 s on 16 vCPUs (AMD EPYC).", "pydefect, image-charge correction: 2 s on 4 vCPUs (AMD EPYC).", "HSE06 ΔSCF core-level binding energy from a ground state and a spin-polarised core-hole run (32 atoms, 2×2×2 k-mesh): 14 min on 16 vCPUs (AMD EPYC).", "r²SCAN+rVV10 single point (8 atoms, 32 k-points): 4 s on 4 vCPUs (AMD EPYC).", "r²SCAN single point (8 atoms, 32 k-points): 6 s on 4 vCPUs (AMD EPYC).", "r²SCAN ΔSCF core-level binding energy from a ground state and a spin-polarised core-hole run (32 atoms, 2×2×2 k-mesh): 41 s on 16 vCPUs (AMD EPYC).", "Together these used 4.1 vCPU-hours."]}}